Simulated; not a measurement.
{"formula": "Ba6Au2TlI3", "space_group": "C2/m", "property": "electric field gradients and quadrupole couplings", "method": {"name": "r²SCAN+rVV10", "program": "dft", "known_error": "These runs use's own PAW data, which differ from the ground state's."}, "notes": ["The gradients are for atoms at rest. Vzz is the tensor's principal value of largest size. A coupling is the size of eQVzz/h, for the isotope's tabulated quadrupole moment Q (Stone, IAEA, INDC(NDS)-0833, 2021). A site's number counts its element's sites in the structure's order.", "Spin–orbit coupling is left out, which can move the gradients at and beside Au, Tl and I. In our tests it moved some heavy elements' by next to nothing, and Bi's in Bi₂Se₃ by over half.", "We haven't compared a gradient at Tl with measurement, so the known error doesn't cover it."], "caution": "Some of these results are doubtful; see the notes after them.", "structure": {"cell": {"a": 22.261, "b": 4.67, "c": 10.419, "beta": 111.36}, "sites": [["Ba", "4i", 0.1635, 0, 0.1021], ["Ba", "4i", 0.1782, 0, 0.5554], ["Ba", "4i", 0.4922, 0, 0.7535], ["Au", "4i", 0.334, 0, 0.6724], ["Tl", "2a", 0, 0, 0], ["I", "2c", 0, 0, 0.5], ["I", "4i", 0.3347, 0, 0.1722]], "relaxed_in": "r²SCAN+rVV10", "starting_structure": "a calculated one from the Alexandria database"}, "values": {"sites": {"Ba1": {"Vzz_1e21_V_per_m2": 3.86, "asymmetry": 0.84, "isotope": "137Ba", "quadrupole_coupling_size_MHz": 22.0, "highest_NQR_line_MHz": 12.3}, "Ba2": {"Vzz_1e21_V_per_m2": -3.57, "asymmetry": 0.16, "isotope": "137Ba", "quadrupole_coupling_size_MHz": 20.4, "highest_NQR_line_MHz": 10.2}, "Ba3": {"Vzz_1e21_V_per_m2": 4.37, "asymmetry": 0.12, "isotope": "137Ba", "quadrupole_coupling_size_MHz": 24.9, "highest_NQR_line_MHz": 12.5}, "Au": {"Vzz_1e21_V_per_m2": -5.9, "asymmetry": 0.72, "Vzz_axis": "at 68° to its shortest bond (to Ba)", "isotope": "197Au", "quadrupole_coupling_size_MHz": 78.1, "highest_NQR_line_MHz": 42.3}, "Tl": {"Vzz_1e21_V_per_m2": -47.9, "asymmetry": 0.27}, "I1": {"Vzz_1e21_V_per_m2": 3.71, "asymmetry": 0.88, "isotope": "127I", "quadrupole_coupling_size_MHz": 61.6, "highest_NQR_line_MHz": 16.6}, "I2": {"Vzz_1e21_V_per_m2": 2.9, "asymmetry": 0.26, "isotope": "127I", "quadrupole_coupling_size_MHz": 48.3, "highest_NQR_line_MHz": 14.3}}}, "ground_state": {"method": "r²SCAN+rVV10", "program": "dft", "energy_above_hull_meV_per_atom": 30, "magnetic_order": "none"}, "notes_on_the_results": {"notes": ["By Löwdin's projections in the DFT code, Au's d orbitals hold 9.69 electrons, and dxy + dx²−y² − (dxz + dyz)/2 − dz² is 0.00, with z along the axis of Vzz. These counts move charge from anions to cations, so they compare only between sites with like neighbours, and to about 0.03 electron. A positive imbalance makes Vzz more positive, but uneven p orbitals, which aren't counted, often outweigh it.", "The gradient at Au is less sure than the known error says. Those of linear gold(I) were 11 to 38% too small, and those of square-planar gold(III) up to 1.9 mm/s off, most of all where the measured one is near zero.", "At Ba1, Ba2, Ba3, Tl, I1 and I2, a coarser mesh of k-points may change the gradient by up to a quarter, or by 0.04 × 10²¹ V/m² where it is small.", "Where the asymmetry is near 1, Vzz's sign and axis say little."]}, "run_times": {"this_property": ["r²SCAN+rVV10 single point with electric field gradients (12 atoms, 405 k-points): 2.2 min on 16 vCPUs (Intel Xeon).", "r²SCAN+rVV10 single point with electric field gradients on a coarser k-mesh as a check (12 atoms, 192 k-points): 52 s on 4 vCPUs (Intel Xeon).", "r²SCAN+rVV10 single point (12 atoms, 192 k-points): 31 s on 16 vCPUs (AMD EPYC).", "Together these used 46 vCPU-minutes."]}}